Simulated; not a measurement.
{"formula": "Hf3Ti4Sn2", "space_group": "C2/m", "property": "orbital make-up of the electronic states", "method": {"name": "r²SCAN, with Löwdin's projections of the states", "program": "our DFT code", "known_error": "In our tests on 61 crystals, our DFT code and VASP agreed within 0.05 eV on a centre and 1 point on a share nine times in ten, but another choice of orbitals often changes a share by 10 to 60% of itself, and typically moves a centre by 0.1 eV, or by 0.3 for an early metal's d and 0.7 for a metal's p."}, "notes": ["Our DFT code projects the states on free atoms' orbitals, made orthogonal by Löwdin's method, and our own script averages over energy, so counts and shares are approximate.", "A shell's centre is the mean energy of the middle 80% of its filled states, over all its element's atoms, and its marks are the means around their 10% and 90% points. Its count includes its share of the bonds, so a formally empty shell has one too.", "Energies are from the Fermi level, and states are counted down to −17 eV. A shell may have gaps between its marks, so its centre is a mean and needn't be a level. Weight in a distant band can pull a mark far out, and the centre too.", "Densities of states are of both spins, and are converged to about 5%, except beside narrow peaks and in dips. Those at the Fermi level are averaged over about 0.1 eV, so beside a steep edge they take in its tail.", "The rest of the states lies in shells that aren't named, such as most elements' outer s, or in no orbital, as between the atoms. Most metals' empty p shells aren't projected on, so their neighbours' counts and shares take in part of that weight.", "These states are calculated without spin–orbit coupling, which would split Hf 5d and Sn 5p.", "The remaining notes are on the crystal's structure and ground state.", "r²SCAN can give a metal moments that are too large, or that the real one lacks, and can choose the wrong order."], "caution": "The crystal's structure or ground state is in some doubt; see the notes after the results.", "structure": {"cell": {"a": 10.076, "b": 4.015, "c": 9.495, "beta": 111.97}, "sites": [["Hf", "2a", 0, 0, 0], ["Hf", "4i", 0.341, 0, 0.4532], ["Ti", "4i", 0.0062, 0, 0.6829], ["Ti", "4i", 0.3314, 0, 0.1076], ["Sn", "4i", 0.3291, 0, 0.7779]], "relaxed_in": "r²SCAN", "starting_structure": "a calculated one from the Alexandria database"}, "values": {"filled_shells": {"Hf 5d": {"electrons_per_atom": 3.2, "centre_eV": -1.78, "lower_mark_eV": -4.6, "upper_mark_eV": -0.4}, "Ti 3d": {"electrons_per_atom": 2.9, "centre_eV": -1.29, "lower_mark_eV": -3.2, "upper_mark_eV": -0.3}, "Sn 5s": {"electrons_per_atom": 1.3, "centre_eV": -8.38, "lower_mark_eV": -9.3, "upper_mark_eV": -5.6}, "Sn 5p": {"electrons_per_atom": 3.2, "centre_eV": -3.24, "lower_mark_eV": -5.0, "upper_mark_eV": -1.2}}, "states_at_the_fermi_level_per_eV_per_atom": 0.59, "mean_states_per_eV_per_atom_in_ranges_from_the_fermi_level": {"−1.5 to 0 eV": 1.06, "−0.3 to 0 eV": 0.64, "0 to 0.3 eV": 0.84, "0 to 1.5 eV": 1.01}, "shares_at_the_fermi_level_percent": {"Ti 3d": 54, "Hf 5d": 33, "Sn 5p": 6, "Sn 5s": 1, "the rest": 8}, "states_at_the_fermi_level_per_eV_per_atom_of_its_element": {"Hf 5d": 0.58, "Ti 3d": 0.72, "Sn 5s": 0.014, "Sn 5p": 0.15}}, "ground_state": {"method": "r²SCAN", "program": "our DFT code", "energy_above_hull_meV_per_atom": 66, "magnetic_order": "antiferromagnetic"}, "notes_on_the_results": {"notes": ["Within 1.5 eV of the Fermi level the density of states, per eV and atom and averaged over about 0.1 eV, is highest (1.37) at +0.65 eV. Within 1.5 eV of the Fermi level it is lowest (0.58) at −0.05 eV.", "The remaining notes are on the crystal's structure and ground state.", "In its magnetic order, a distortion shifts atoms by up to 0.01 Å, which is averaged out in the structure that is given."]}, "run_times": {"this_property": ["Our DFT code, r²SCAN single point with density of states (18 atoms, 140 k-points, 936-point k-mesh for the density of states, spin-polarised): 4.4 min on 16 vCPUs (AMD EPYC)."]}}